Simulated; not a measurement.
{"formula": "Cs3LiU2Te6", "space_group": "C2/m", "property": "magnetic ground state among collinear orders", "method": {"name": "r²SCAN+rVV10", "program": "dft", "known_error": "On compounds of Ce, Yb and the actinides in our tests, it told rightly whether a magnet has a net moment or is an antiferromagnet in 29 of 41, and gave moments to 30 of 43 that have no magnetic order. Its competing phases and elements may have used any of our builds. Put on one zero, their energies agreed within 0.13 meV per atom in nine of ten, but about one magnetic run in fifty ended in another state."}, "notes": ["The moments are spins alone, and a site's is that within a sphere whose radius is about 0.4 of its atom's shortest bond.", "A label such as Te1 counts that element's sites, in the structure's order.", "The values with spin–orbit coupling rest on a further run, with no atom moved and the spins started along c. All the others leave it out. A small change in an actinide's spin doesn't show that the coupling matters little.", "The polarisation is averaged over about 0.1 eV.", "A partly filled 5f shell has several states in r²SCAN, and a calculation can end in one that is up to 0.1 eV per atom above the lowest, with another gap and another ranking of the magnetic orders. In our tests, r²SCAN's volumes for metals with moments on uranium ran from 4% too small to 7% too large.", "The moments on uranium are the spins alone, without the orbital moment, which opposes the spin and is usually as large or larger. The real moments on uranium, and their order, may be quite different, and in many such metals they vanish.", "r²SCAN+rVV10 can give a metal moments that are too large, or that the real one lacks, and can choose the wrong order."], "caution": "Some of these results are doubtful; see the notes after them.", "structure": {"cell": {"a": 7.842, "b": 13.592, "c": 9.202, "beta": 106.29}, "sites": [["Cs", "2a", 0, 0, 0], ["Cs", "4g", 0, 0.341, 0], ["Li", "2d", 0, 0.5, 0.5], ["U", "4h", 0, 0.1671, 0.5], ["Te", "4i", 0.2202, 0, 0.6863], ["Te", "8j", 0.2361, 0.3271, 0.6921]], "relaxed_in": "r²SCAN+rVV10", "starting_structure": "a calculated one from the Alexandria database"}, "values": {"magnetic_order": "ferromagnetic", "kind_of_order_is_decided_in_this_method": false, "net_moment_μB_per_formula_unit": 4.0, "magnetisation_T": 0.099, "site_moments_μB": {"U": 2.23, "Te1": -0.1, "Te2": -0.1}, "spin_polarisation_at_fermi_level_percent": 100, "whole_band_gap_of_the_insulating_spin_eV": 2.26, "with_spin_orbit": {"sizes_of_spin_moments_μB": {"U": 2.07}, "net_spin_moment_μB_per_formula_unit": 3.82}, "without_it_on_the_same_k_points": {"sizes_of_spin_moments_μB": {"U": 2.11}, "net_spin_moment_μB_per_formula_unit": 4.0}, "list_of_orders": [{"order": "spins opposed in none of the U–U pairs at 4.52 Å, all at 4.54 Å and none at 9.20 Å", "energy_meV_per_magnetic_atom": -40}, {"order": "spins opposed in none of the U–U pairs at 4.52 Å, all at 4.54 Å and all at 9.20 Å", "energy_meV_per_magnetic_atom": -40}, {"order": "spins opposed in half of the U–U pairs at 4.52 Å, none at 4.54 Å and none at 9.20 Å", "energy_meV_per_magnetic_atom": -33}, {"order": "spins opposed in half of the U–U pairs at 4.52 Å, none at 4.54 Å and all at 9.20 Å", "energy_meV_per_magnetic_atom": -33}, {"order": "spins opposed in all of the U–U pairs at 4.52 Å, all at 4.54 Å and none at 9.20 Å", "energy_meV_per_magnetic_atom": -8.0}, {"order": "parallel spins", "energy_meV_per_magnetic_atom": 0}]}, "ground_state": {"method": "r²SCAN+rVV10", "program": "dft", "energy_above_hull_meV_per_atom": 27}, "notes_on_the_results": {"notes": ["By their coarse meshes of k-points, the list's energies can be several meV off.", "The magnetic order is undecided, since the states that were compared may fill their orbitals differently. The values are for the one that ends lowest.", "This is the lowest state found from 13 collinear starts. The list's distances and energies, per U, are from rougher runs with fewer k-points, on the structure relaxed from parallel spins. With the two compared states relaxed and with the full k-points, the best other state lies 10.7 meV per U higher. The gap depends on the magnetic order: on the k-points of the final runs in r²SCAN+rVV10, an order with opposed spins at +10.7 meV per U has a gap of about 0.4 eV, where the given order has none. The list leaves out further states, from −8.0 up.", "The rougher runs and the final ones disagree by far more than their k-points explain, so they probably reached different fillings of the orbitals. So the differences from parallel spins in the list aren't couplings of the spins, and the order is in doubt.", "It is a half-metal, with its gap in the minority spin. DFT can miss strong correlation in the 5f bands of uranium, so the real states at the Fermi level may be quite different.", "Spin–orbit coupling takes the ground state's density of states at the Fermi level from 0.21 to 0.39 per eV per atom."]}}